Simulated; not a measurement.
{"material": "amorphous Be₂Ga₂O₅ on InP", "family": "amorphous insulators on silicon, germanium and other cubic channels", "design": {"channel": "InP", "host": "Be", "guest": "Ga", "share": 0.5, "nitrogen": 0}, "what": "one cell of amorphous Be₂Ga₂O₅", "formula": "Be30Ga30O75", "method": "Quenched from the melt with the learned potential PET-MAD, which also gave the vibrations, and relaxed with its cell in r²SCAN (our DFT code). The gap with vibrations is from one snapshot, so its difference from the gap at rest is noisy. A gap is at Γ. It passes over one filled level for every 20 anions, and up to as many empty ones that are spread over fewer than ten atoms. The optical permittivity is from r²SCAN in VASP.", "check_against_measurements": {"summary": "This method failed its check, against internal photoemission from one group on 12 channels and photoemission from seven groups on silicon. Between channels, a change in the insulator's conduction edge over the channel's valence edge was 0.68 eV off (root mean square), where 0.5 was allowed and predicting no change gives 0.70. A change of insulator was 0.69 eV off for electrons, against 0.64, and 0.87 for holes, against 0.92. Without silica, both were about twice as far off as predicting no change. Against internal photoemission, the conduction edges of insulators other than silica lay 0.5 eV too low on silicon, on average, and 0.5 eV too high on germanium. Barriers for holes were 0.7 eV too high on average, and Al₂O₃'s and HfO₂'s on silicon 0.9 to 2.3 eV too high. Nine of the alloy channels weren't compared, SiGe among them. The channel's gap, which the barrier for electrons subtracts, is unchecked, as are the density, the permittivity and the bonds.", "properties": {}}, "caveats": ["By our own rule, a cell is partly crystallised if its cations' strongest Bragg peak is over half a perfect crystal's. Glassy ones have 0.15 to 0.4 of it, and some lie between.", "The hybrid's gaps of these glasses can miss those of real films by about 2 eV either way. Silica's is 9.9 eV against a measured 8.9 (Afanas'ev and Stesmans, 2000)."], "quench_ps": 15.0, "partly_crystallised": false, "density_g_cm3": 4.175, "optical_permittivity_zz": 3.127, "gap_ev": {"r2scan": 3.51, "hse06": 4.673, "dielectric_dependent_pbe0": 6.122, "dielectric_dependent_pbe0_with_vibrations": 5.94}, "cations": {"Be": {"anions_around": 3.6, "median_bond_angstrom": 1.598}, "Ga": {"anions_around": 4.567, "median_bond_angstrom": 1.891}}, "largest_force_left_ev_angstrom": 0.055, "structure_from_learned_potential": {"lattice_angstrom": [[11.255, 0.0, 0.0], [0.0, 11.255, 0.0], [0.0, 0.0, 11.255]], "sites_fractional": [["Ga", 0.6899, 0.9566, 0.1113], ["O", 0.0269, 0.5909, 0.4862], ["O", 0.4745, 0.8491, 0.2388], ["Ga", 0.3379, 0.8198, 0.1257], ["Be", 0.3967, 0.0398, 0.7369], ["O", 0.4496, 0.6786, 0.6101], ["O", 0.6039, 0.0892, 0.1062], ["O", 0.9321, 0.7678, 0.3661], ["O", 0.5705, 0.6531, 0.1233], ["O", 0.7975, 0.2668, 0.0267], ["Ga", 0.8615, 0.3107, 0.3532], ["O", 0.2819, 0.0272, 0.6562], ["Ga", 0.6836, 0.459, 0.5223], ["Be", 0.9728, 0.8372, 0.482], ["Be", 0.4601, 0.1596, 0.503], ["O", 0.9323, 0.771, 0.0806], ["Ga", 0.6889, 0.1574, 0.9779], ["Ga", 0.8485, 0.7987, 0.9396], ["Ga", 0.663, 0.9247, 0.7964], ["O", 0.4083, 0.0827, 0.3969], ["Ga", 0.5682, 0.7287, 0.9681], ["Ga", 0.74, 0.5798, 0.11], ["O", 0.662, 0.0899, 0.834], ["O", 0.0753, 0.166, 0.0623], ["Ga", 0.2347, 0.8734, 0.6163], ["Be", 0.2792, 0.0411, 0.042], ["O", 0.5861, 0.1296, 0.5484], ["Be", 0.4489, 0.5641, 0.1232], ["Ga", 0.8984, 0.8369, 0.2255], ["O", 0.4633, 0.4815, 0.0126], ["Be", 0.9943, 0.4649, 0.0285], ["O", 0.0884, 0.6223, 0.7005], ["O", 0.203, 0.7895, 0.2805], ["O", 0.7039, 0.3102, 0.7037], ["O", 0.9479, 0.9738, 0.4983], ["Be", 0.0918, 0.3204, 0.8145], ["O", 0.7681, 0.6006, 0.5022], ["Ga", 0.1339, 0.1019, 0.689], ["O", 0.189, 0.7801, 0.9924], ["O", 0.6592, 0.8738, 0.9668], ["O", 0.2151, 0.3573, 0.7389], ["Be", 0.5459, 0.6295, 0.7049], ["O", 0.723, 0.9756, 0.6321], ["O", 0.4898, 0.2645, 0.2231], ["O", 0.6273, 0.52, 0.6636], ["O", 0.4043, 0.1632, 0.7993], ["O", 0.2941, 0.5578, 0.8775], ["O", 0.4061, 0.4914, 0.2545], ["Ga", 0.1314, 0.8758, 0.8615], ["Be", 0.1031, 0.3051, 0.0698], ["Ga", 0.8867, 0.6086, 0.3879], ["O", 0.3332, 0.6505, 0.125], ["O", 0.727, 0.8613, 0.2348], ["Ga", 0.8963, 0.9636, 0.6647], ["Be", 0.1454, 0.5385, 0.4317], ["Be", 0.0301, 0.4531, 0.2427], ["O", 0.1218, 0.8017, 0.5193], ["Be", 0.5009, 0.5185, 0.3511], ["Be", 0.6202, 0.4149, 0.7612], ["Ga", 0.3703, 0.3072, 0.7218], ["O", 0.253, 0.808, 0.7644], ["O", 0.3782, 0.1354, 0.0387], ["O", 0.9935, 0.3786, 0.7189], ["Ga", 0.319, 0.7197, 0.8879], ["O", 0.5803, 0.4159, 0.3994], ["O", 0.1823, 0.023, 0.3592], ["O", 0.2583, 0.2489, 0.331], ["Be", 0.0628, 0.7126, 0.0149], ["Be", 0.0446, 0.689, 0.5822], ["O", 0.5735, 0.8972, 0.4736], ["O", 0.0878, 0.1823, 0.82], ["O", 0.7349, 0.6687, 0.9605], ["Be", 0.9844, 0.6544, 0.783], ["Be", 0.2844, 0.1116, 0.3424], ["O", 0.8554, 0.6043, 0.7721], ["Be", 0.2206, 0.7703, 0.4189], ["Be", 0.4016, 0.6782, 0.4783], ["O", 0.0074, 0.3749, 0.1389], ["O", 0.8288, 0.8988, 0.8124], ["O", 0.3772, 0.2559, 0.5617], ["O", 0.0809, 0.5793, 0.0475], ["O", 0.7245, 0.2736, 0.2714], ["O", 0.6486, 0.7569, 0.7018], ["Ga", 0.695, 0.1475, 0.6816], ["Ga", 0.208, 0.4885, 0.9937], ["O", 0.2651, 0.965, 0.1546], ["Ga", 0.8681, 0.3041, 0.657], ["O", 0.2721, 0.6335, 0.43], ["Be", 0.1104, 0.1207, 0.9377], ["Be", 0.4958, 0.1783, 0.1105], ["O", 0.1417, 0.5109, 0.2927], ["Ga", 0.5197, 0.8246, 0.6138], ["Ga", 0.7857, 0.6822, 0.6443], ["Ga", 0.9584, 0.0979, 0.1541], ["O", 0.1833, 0.4327, 0.5147], ["Be", 0.1614, 0.9295, 0.2488], ["O", 0.061, 0.9557, 0.721], ["O", 0.9547, 0.179, 0.3123], ["Be", 0.4331, 0.5139, 0.8782], ["Be", 0.6366, 0.0028, 0.5309], ["O", 0.4985, 0.6422, 0.8407], ["Be", 0.7739, 0.3943, 0.9781], ["Ga", 0.2302, 0.283, 0.4898], ["Be", 0.5743, 0.4029, 0.9969], ["O", 0.4961, 0.9403, 0.7294], ["O", 0.0138, 0.9586, 0.2276], ["O", 0.6733, 0.4271, 0.1055], ["O", 0.9191, 0.7749, 0.6051], ["Be", 0.7833, 0.5568, 0.883], ["O", 0.0047, 0.7524, 0.8774], ["Ga", 0.6087, 0.7347, 0.2701], ["O", 0.4745, 0.4088, 0.7864], ["Be", 0.5946, 0.3155, 0.3001], ["O", 0.7564, 0.6341, 0.2613], ["O", 0.1098, 0.1777, 0.5414], ["O", 0.9145, 0.4607, 0.3168], ["O", 0.0849, 0.3828, 0.9389], ["O", 0.5124, 0.6518, 0.3838], ["Ga", 0.4401, 0.9247, 0.3773], ["O", 0.8632, 0.499, 0.9952], ["O", 0.8316, 0.0344, 0.0704], ["O", 0.2421, 0.3598, 0.094], ["Be", 0.438, 0.1905, 0.9293], ["O", 0.8671, 0.1414, 0.6706], ["O", 0.4219, 0.8133, 0.9798], ["Be", 0.7394, 0.3138, 0.144], ["Ga", 0.3435, 0.3412, 0.2187], ["Ga", 0.0395, 0.0789, 0.4166], ["O", 0.5481, 0.2614, 0.9819], ["O", 0.8123, 0.347, 0.5059], ["Ga", 0.2548, 0.6206, 0.2613], ["Ga", 0.1178, 0.4694, 0.6585], ["O", 0.3432, 0.8358, 0.4829], ["O", 0.1937, 0.014, 0.9321], ["O", 0.6829, 0.4468, 0.8858]]}, "structure_after_r2scan": {"lattice_angstrom": [[10.891, 0.023, 0.024], [0.023, 11.527, -0.169], [0.024, -0.169, 11.287]], "sites_fractional": [["Ga", 0.6858, 0.9592, 0.1143], ["O", 0.0267, 0.5959, 0.4805], ["O", 0.4728, 0.8463, 0.2399], ["Ga", 0.3308, 0.8169, 0.123], ["Be", 0.3994, 0.0398, 0.7368], ["O", 0.4502, 0.6785, 0.6073], ["O", 0.5975, 0.0885, 0.107], ["O", 0.9315, 0.7694, 0.3656], ["O", 0.571, 0.652, 0.12], ["O", 0.8018, 0.2727, 0.0202], ["Ga", 0.862, 0.3116, 0.3557], ["O", 0.2838, 0.0279, 0.655], ["Ga", 0.6841, 0.4629, 0.5195], ["Be", 0.9741, 0.8361, 0.4819], ["Be", 0.4634, 0.1547, 0.5033], ["O", 0.9344, 0.7737, 0.0793], ["Ga", 0.6969, 0.1541, 0.9872], ["Ga", 0.8463, 0.7988, 0.9397], ["Ga", 0.6634, 0.9268, 0.8022], ["O", 0.4136, 0.0801, 0.3951], ["Ga", 0.57, 0.727, 0.967], ["Ga", 0.7402, 0.5787, 0.1047], ["O", 0.663, 0.088, 0.8417], ["O", 0.0741, 0.1712, 0.0643], ["Ga", 0.2292, 0.8771, 0.622], ["Be", 0.2743, 0.0389, 0.0447], ["O", 0.5884, 0.121, 0.5552], ["Be", 0.4479, 0.5639, 0.1208], ["Ga", 0.8999, 0.8362, 0.2269], ["O", 0.4572, 0.4816, 0.0084], ["Be", 0.9968, 0.4678, 0.0284], ["O", 0.0923, 0.6207, 0.6947], ["O", 0.2019, 0.7919, 0.2817], ["O", 0.699, 0.304, 0.7079], ["O", 0.9485, 0.9704, 0.4994], ["Be", 0.0921, 0.3203, 0.8152], ["O", 0.7645, 0.6029, 0.4994], ["Ga", 0.1316, 0.1038, 0.6895], ["O", 0.1903, 0.78, 0.9945], ["O", 0.6642, 0.8715, 0.9702], ["O", 0.2152, 0.353, 0.7353], ["Be", 0.5454, 0.6292, 0.7029], ["O", 0.7246, 0.9711, 0.6396], ["O", 0.4862, 0.2669, 0.223], ["O", 0.6266, 0.5172, 0.6635], ["O", 0.4072, 0.1625, 0.7985], ["O", 0.2874, 0.5579, 0.8728], ["O", 0.4082, 0.4939, 0.2492], ["Ga", 0.1298, 0.8741, 0.866], ["Be", 0.1012, 0.3085, 0.0683], ["Ga", 0.8852, 0.6124, 0.3834], ["O", 0.3303, 0.6495, 0.1234], ["O", 0.7262, 0.864, 0.232], ["Ga", 0.8977, 0.957, 0.666], ["Be", 0.1478, 0.5379, 0.4319], ["Be", 0.027, 0.452, 0.2447], ["O", 0.1214, 0.8005, 0.5202], ["Be", 0.5046, 0.523, 0.3449], ["Be", 0.6195, 0.4135, 0.7595], ["Ga", 0.374, 0.3008, 0.7211], ["O", 0.2539, 0.809, 0.7656], ["O", 0.3711, 0.1352, 0.0368], ["O", 0.9907, 0.379, 0.7224], ["Ga", 0.3212, 0.7161, 0.8817], ["O", 0.5814, 0.4212, 0.3937], ["O", 0.1833, 0.0255, 0.3604], ["O", 0.2567, 0.2477, 0.3335], ["Be", 0.0633, 0.7108, 0.0158], ["Be", 0.0466, 0.689, 0.5797], ["O", 0.5776, 0.894, 0.4761], ["O", 0.0901, 0.1843, 0.823], ["O", 0.7362, 0.6676, 0.956], ["Be", 0.988, 0.6521, 0.781], ["Be", 0.2869, 0.1134, 0.3421], ["O", 0.8571, 0.6013, 0.7674], ["Be", 0.2225, 0.7716, 0.4198], ["Be", 0.4049, 0.6784, 0.4756], ["O", 0.0008, 0.3796, 0.1373], ["O", 0.8346, 0.9008, 0.8175], ["O", 0.3803, 0.2527, 0.5604], ["O", 0.0832, 0.5811, 0.0504], ["O", 0.7277, 0.2774, 0.2633], ["O", 0.6483, 0.7545, 0.7052], ["Ga", 0.6946, 0.144, 0.6908], ["Ga", 0.2165, 0.4892, 0.9984], ["O", 0.2643, 0.9636, 0.1543], ["Ga", 0.8658, 0.2997, 0.6571], ["O", 0.2724, 0.6361, 0.427], ["Be", 0.1065, 0.1225, 0.9391], ["Be", 0.4907, 0.1805, 0.1103], ["O", 0.1443, 0.5071, 0.2926], ["Ga", 0.5209, 0.8228, 0.6144], ["Ga", 0.7868, 0.6802, 0.6436], ["Ga", 0.96, 0.0994, 0.1585], ["O", 0.1811, 0.4326, 0.5135], ["Be", 0.1609, 0.9322, 0.2513], ["O", 0.0659, 0.9556, 0.7193], ["O", 0.9548, 0.1786, 0.317], ["Be", 0.4305, 0.5132, 0.8737], ["Be", 0.6408, 0.9975, 0.5359], ["O", 0.4948, 0.64, 0.8386], ["Be", 0.7765, 0.3944, 0.9695], ["Ga", 0.2279, 0.2834, 0.4926], ["Be", 0.5688, 0.3984, 0.9991], ["O", 0.4956, 0.9373, 0.7333], ["O", 0.0109, 0.961, 0.2276], ["O", 0.672, 0.4294, 0.1055], ["O", 0.9188, 0.7757, 0.6057], ["Be", 0.7843, 0.5555, 0.8781], ["O", 0.0062, 0.7494, 0.8757], ["Ga", 0.6089, 0.7369, 0.2665], ["O", 0.473, 0.4079, 0.7855], ["Be", 0.5946, 0.32, 0.2944], ["O", 0.7626, 0.6393, 0.2544], ["O", 0.1065, 0.1788, 0.5448], ["O", 0.9105, 0.4596, 0.3219], ["O", 0.088, 0.384, 0.9402], ["O", 0.5162, 0.6533, 0.3799], ["Ga", 0.4403, 0.9233, 0.3802], ["O", 0.8643, 0.5008, 0.9912], ["O", 0.8274, 0.0443, 0.0714], ["O", 0.2417, 0.3614, 0.0959], ["Be", 0.4362, 0.1881, 0.9303], ["O", 0.8696, 0.1406, 0.6702], ["O", 0.4231, 0.8102, 0.98], ["Be", 0.7503, 0.3239, 0.1403], ["Ga", 0.338, 0.346, 0.2249], ["Ga", 0.0358, 0.0786, 0.4214], ["O", 0.546, 0.2602, 0.9857], ["O", 0.8108, 0.3473, 0.5085], ["Ga", 0.2494, 0.6236, 0.2591], ["Ga", 0.1193, 0.4674, 0.662], ["O", 0.3445, 0.8366, 0.4852], ["O", 0.1835, 0.0115, 0.9366], ["O", 0.6831, 0.448, 0.8828]]}, "run_times": ["r²SCAN and HSE06 on the channel's crystal in our DFT code (8 atoms): 28 s on 16 vCPUs (AMD EPYC).", "melt, quench and vibrations of the glass with PET-MAD, 6 runs (135 atoms): 3,420 to 3,479 s each on 4 vCPUs (AMD EPYC).", "r²SCAN relaxation of the glass in our DFT code, 6 runs (135 atoms): 154 to 451 s each on 16 vCPUs (AMD EPYC).", "levels of the glass in our DFT code, once with HSE06 and twice with dielectric-dependent PBE0, 6 runs (135 atoms): 289 to 646 s each on 16 vCPUs (AMD EPYC, Intel Xeon).", "melt and quench of the insulator on the channel with PET-MAD, 10 runs (289 atoms): 1,224 to 2,544 s each on 16 vCPUs (AMD EPYC).", "r²SCAN relaxation of the stack in our DFT code, 10 runs (289 atoms): 226 to 557 s each on 16 vCPUs (AMD EPYC, Intel Xeon)."]}